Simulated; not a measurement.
{"formula": "Ca2InAlS5", "space_group": "Cmc2_1", "property": "elastic stiffness", "method": {"name": "r²SCAN, from the stresses under strains of about 1% with the atoms relaxed, at 0 K", "program": "dft", "known_error": "In our tests of r²SCAN on semiconductors and insulators without moments, the bulk modulus was typically 6% from the measured one (167 crystals), and the shear modulus 4%, mostly too high (57)."}, "notes": ["The constants are the independent ones, in Voigt's notation, with x along a and y in the plane of a and b.", "The first three moduli are a polycrystal's, as Hill's means of Reuss's and Voigt's bounds, and they give the sound speeds and the Debye temperature. The hydrostatic bulk modulus is a single crystal's, in the limit of zero pressure. The minimum conductivity is Cahill's estimate of what vibrations alone would carry in the same solid fully disordered, at high temperature, and isn't the crystal's.", "An elastically stable crystal can still have unstable vibrations.", "The remaining notes are on the crystal's structure and ground state.", "The gap in r²SCAN is typically 20 to 30% too narrow, by our tests."], "caution": "Some of these results are doubtful; see the notes after them.", "values": {"bulk_modulus_GPa": 48.7, "shear_modulus_GPa": 24.0, "young_modulus_GPa": 61.9, "poisson_ratio": 0.29, "elastically_stable": true, "elastic_constants_GPa": {"C11": 131, "C12": 33.9, "C13": 21.4, "C22": 67.1, "C23": 45.5, "C33": 55.9, "C44": 26.7, "C55": 33.7, "C66": 31.1}, "density_g_per_cm3": 3.26, "hydrostatic_bulk_modulus_GPa": 46.8, "bulk_modulus_bounds_GPa": [46.8, 50.6], "shear_modulus_bounds_GPa": [19.6, 28.5], "universal_anisotropy_index": 2.4, "bulk_over_shear_modulus": 2.02, "young_moduli_along_x_y_z_GPa": [114, 27.8, 25.0], "linear_compressibilities_along_x_y_z_per_TPa": [4.54, 3.7, 13.1], "longitudinal_sound_speed_km_per_s": 4.97, "transverse_sound_speed_km_per_s": 2.71, "mean_sound_speed_km_per_s": 3.03, "debye_temperature_K": 324, "minimum_lattice_thermal_conductivity_W_per_m_K": 0.75}, "structure": {"cell": {"a": 3.785, "b": 17.015, "c": 12.076}, "sites": [["Ca", "4a", 0, 0.106, 0], ["Ca", "4a", 0, 0.1275, 0.3491], ["In", "4a", 0, 0.2147, 0.634], ["Al", "4a", 0, 0.4409, 0.2347], ["S", "4a", 0, 0.045, 0.6301], ["S", "4a", 0, 0.2824, 0.987], ["S", "4a", 0, 0.3127, 0.284], ["S", "4a", 0, 0.3609, 0.6675], ["S", "4a", 0, 0.4981, 0.8955]], "relaxed_in": "r²SCAN", "starting_structure": "a calculated one from the Alexandria database"}, "ground_state": {"method": "r²SCAN", "program": "dft", "energy_above_hull_meV_per_atom": 37, "magnetic_order": "none"}, "notes_on_the_results": {"notes": ["The crystal is so anisotropic that its polycrystal's shear modulus, and what follows from that, is only a rough guide."]}, "run_times": {"this_property": ["r²SCAN relaxation in a fixed cell for the elastic constants, 7 runs (18 atoms, 81 k-points): from 16 s (4 steps) to 40 s (7 steps) on 16 vCPUs (AMD EPYC), summing to 3.7 min."]}}